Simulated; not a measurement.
{"formula": "K2CeNpS4", "space_group": "P2/m", "property": "a calculation that gave no result", "of": {"calculation": "relaxation and ground state"}, "method": {"name": "r²SCAN+rVV10", "program": "dft"}, "structure": {"left_out_as_possibly_compressed": true, "relaxed_in": null, "starting_structure": "a calculated one from the Alexandria database"}, "notes_on_the_results": {"notes": ["The electrons settled in another state when the bands were calculated."]}, "run_times": {"relaxation_and_ground_state": ["The learned potential PET-OMat, first guess at the structure, which DFT may not use (8 atoms): 10 s on 4 vCPUs (AMD EPYC).", "r²SCAN+rVV10 single point, 6 runs (8 atoms, spin-polarised): from 1.7 min (96 k-points, light settings) to 4.1 min (100 k-points, light settings) on 4 vCPUs (Intel Xeon), summing to 16 min.", "r²SCAN+rVV10 single point, 13 runs (spin-polarised): from 33 s (16 atoms, 50 k-points, light settings) to 19 min (16 atoms, 120 k-points) on 16 vCPUs, summing to 51 min.", "r²SCAN+rVV10 relaxation, 3 runs (spin-polarised): from 2.4 min (8 atoms, 168 k-points, 4 steps) to 10 min (16 atoms, 48 k-points, 4 steps) on 16 vCPUs (Intel Xeon), summing to 18 min.", "r²SCAN+rVV10 relaxation, 3 runs (16 atoms, spin-polarised): from 4.3 min (120 k-points, 2 steps) to 14 min (120 k-points, 4 steps) on 32 vCPUs (Intel Xeon), summing to 25 min.", "r²SCAN+rVV10 relaxation, with its SCF unconverged, 3 runs (16 atoms, spin-polarised): from 3.4 min to 6.8 min (both of those: 120 k-points) on 16 vCPUs, summing to 14 min.", "r²SCAN+rVV10 single point with band energies, 4 runs (16 atoms, 100 k-points, bands at 108 k-points, spin-polarised): 2.2 to 9.9 min each on 16 vCPUs, summing to 21 min.", "r²SCAN+rVV10 single point with band energies (16 atoms, 100 k-points, bands at 108 k-points, spin-polarised): 4.7 min on 32 vCPUs (Intel Xeon).", "Together these used 45 vCPU-hours."]}}